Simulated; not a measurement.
{"title": "The residual resistivity of RuAl (CsCl type) with Zn on sites of Ru, 2.8 for each 100 of all its sites, which is 6% of its Ru sites", "composition, at.%": {"Ru": 47.2, "Al": 50.0, "Zn": 2.8}, "the perfect crystal": "RuAl (CsCl type), Pm-3m (221)", "series": ["The residual resistivity of RuAl (CsCl type) with Zn on sites of Ru", "The residual resistivity of RuAl (CsCl type) with defects, about 3 for each 100 of all the crystal's sites", "The residual resistivity of aluminides with Zn on sites of the other element, about 3 for each 100 of all the crystal's sites"], "method": "The Kubo–Greenwood formula, summed by our own script on the levels and velocities of plane-wave PAW DFT in VASP 6.6.1, in r²SCAN, PBEsol and LDA, all on structures that PBEsol relaxed at 400 eV on 2×2×2 k-points. Each method has one self-consistent run on each cell, on 8 other inequivalent k-points, at 400 eV, with a Gaussian smearing of 0.1 eV and the PBE PAW datasets Al, Zn and Ru. The runs have no spin, and no moments were tried. A periodic cell conducts perfectly by itself, so each one's conductivity, as a mean over directions, was summed with an added scattering rate η of 0.1 to 0.5 eV (a Lorentzian's half width), and fitted to 1/(ρ + aη) + cη. The result is the cells' mean ρ, and the extrapolation is our own. The atoms are at rest, so it leaves out phonons, as well as grain boundaries, surfaces, spin–orbit coupling and localisation beyond the cell.", "structures found by": "Three supercells of different shapes each had 106 Ru and 106 Al sites. In each, 6 random Ru atoms were replaced by Zn. Each cell was shaken and relaxed on the learned potential PET-MAD, and PBEsol then relaxed its atoms and its cell. The disorder is frozen in, and wasn't annealed. We didn't calculate whether the crystal would hold so much, or would hold it in this form, so a real film may instead have other defects, clusters or a second phase.", "our tests": "We compared about 680 of our results with about 3 defects for each 100 sites, in PBEsol, with the dilute limit by another method and program, which they needn't match exactly. In hosts with ample carriers, about 530 defects with no spin gave a median of 0.99 times that limit, with four fifths between 0.78 and 1.22 times, and all between 0.3 and 2.5. Another 70 weak scatterers, whose limit is under 5 µΩ·cm, gave 0.8 to 2.3 times, and 34 that were run with spin 0.2 to 1.9. In semimetals and other hosts with few carriers, 46 gave 0.1 to 3.3 times. That leaves out the cases that we call unresolved and ten whose guests lay in another place, and no larger amount was compared. The functionals share these errors, so their spread is no bound on them.", "lab check": "This method narrowly passed its lab check on crystals. r²SCAN (or PBEsol, for three with moments) was off by a factor of 1.32 on average, where our limit for passing is 1.35, against the measured residual resistivities of 21 crystals with 2 to 26% of vacancies or solutes. It gave 0.6 to 1.3 times the measured value, but 3.5 times for one nitride whose perfect crystal is unstable. It put in the right order all ten pairs that differ only in amount, and whose measured values differ by over 20%. None had interstitials or exchanged atoms, and none was of NiAl, TiN, Ru, Mo, Rh or Ir.", "results": {"r²SCAN": {"the residual resistivity, in µΩ·cm": 16.8, "the same from each cell alone, µΩ·cm": [17.5, 15.0, 18.0], "the same from η of 0.2 to 0.6 eV, µΩ·cm": 18.1, "the same for the perfect crystal, which should give zero, µΩ·cm": 0.2, "states at the Fermi level, per eV and atom": 0.69, "the perfect crystal's states there": 0.78}, "PBEsol": {"the residual resistivity, in µΩ·cm": 17.3, "the same from each cell alone, µΩ·cm": [17.9, 16.5, 17.6], "the same from η of 0.2 to 0.6 eV, µΩ·cm": 18.8, "the same for the perfect crystal, which should give zero, µΩ·cm": 0.2, "states at the Fermi level, per eV and atom": 0.72, "the perfect crystal's states there": 0.81}, "LDA": {"the residual resistivity, in µΩ·cm": 17.4, "the same from each cell alone, µΩ·cm": [17.9, 16.5, 17.7], "the same from η of 0.2 to 0.6 eV, µΩ·cm": 18.8, "the same for the perfect crystal, which should give zero, µΩ·cm": 0.2, "states at the Fermi level, per eV and atom": 0.72, "the perfect crystal's states there": 0.81}}, "the methods' range, as % of their mean": 3, "the resistivity over the number of defects for each 100 of all the sites, µΩ·cm": {"r²SCAN": 5.9, "PBEsol": 6.1, "LDA": 6.1}, "the relaxed cells, in PBEsol": {"density, g/cm³": 7.89, "the perfect crystal's density, g/cm³": 8.06, "swelling over the perfect crystal with as many sites, % by volume (unsure by 0.5 points or more)": 0.5, "the largest principal strain of any cell against the perfect crystal, at equal volumes, % (unsure by up to 2 points)": 0.3, "rms move of the atoms from their sites, Å": 0.06, "shortest and typical distance from an atom of the first element to the nearest of the second, Å": {"Zn–Zn": [3.2, 4.68], "Zn–Ru": [2.75, 2.86], "Zn–Al": [2.58, 2.65], "Ru–Ru": [2.91, 2.96], "Ru–Al": [2.48, 2.54], "Al–Al": [2.77, 2.9]}}, "the first cell": {"vectors, Å": [[-0.001, -11.941, 5.964], [2.978, -5.972, -11.933], [14.896, 2.988, 2.983]], "atoms, Å": [["Al", 4.44, -10.55, -7.49], ["Al", 4.48, -16.41, -4.48], ["Al", 4.4, -13.5, -4.4], ["Al", 4.48, -13.43, -1.5], ["Al", 4.39, -10.47, -4.4], ["Al", 4.5, -10.46, -1.51], ["Al", 4.41, -10.4, 1.41], ["Al", 4.43, -10.39, 4.52], ["Al", 4.46, -7.28, -7.46], ["Al", 4.39, -7.37, -4.41], ["Al", 4.5, -7.46, -1.52], ["Al", 4.48, -7.48, 1.49], ["Al", 4.56, -7.56, 4.38], ["Al", 4.47, -4.48, -7.45], ["Al", 4.46, -4.46, -4.45], ["Al", 4.48, -4.46, -1.48], ["Al", 4.45, -4.47, 1.52], ["Al", 7.52, -10.44, -7.55], ["Al", 4.41, -13.47, 1.44], ["Al", 4.43, -1.53, -1.41], ["Al", 4.4, -1.54, 1.45], ["Al", 7.39, -16.36, -4.54], ["Al", 7.53, -13.53, -4.39], ["Al", 7.44, -13.45, -1.5], ["Al", 7.53, -10.46, -4.39], ["Al", 7.43, -10.45, -1.52], ["Al", 7.52, -10.4, 1.4], ["Al", 7.5, -10.4, 4.53], ["Al", 7.44, -7.43, -7.46], ["Al", 7.52, -7.37, -4.41], ["Al", 7.44, -7.45, -1.52], ["Al", 7.45, -7.48, 1.47], ["Al", 7.43, -7.47, 4.46], ["Al", 10.41, -13.44, -4.48], ["Al", 7.39, -4.43, -7.39], ["Al", 7.46, -4.45, -4.46], ["Al", 7.44, -4.46, -1.5], ["Al", 7.44, -4.47, 1.49], ["Al", 10.39, -10.45, -7.45], ["Al", 7.51, -13.48, 1.43], ["Al", 7.5, -1.54, -1.43], ["Al", 7.51, -1.55, 1.42], ["Al", 10.45, -7.53, -7.39], ["Al", 7.51, -10.4, 7.39], ["Al", 10.44, -13.46, -1.49], ["Al", 10.39, -10.46, -4.49], ["Al", 10.43, -10.44, -1.51], ["Al", 10.41, -10.45, 1.49], ["Al", 10.42, -10.45, 4.46], ["Al", 10.42, -7.46, -4.48], ["Al", 10.45, -7.45, -1.51], ["Al", 10.41, -7.47, 1.5], ["Al", 10.44, -7.45, 4.46], ["Al", 13.41, -13.41, -4.48], ["Al", 10.52, -4.44, -7.39], ["Al", 10.46, -4.47, -4.47], ["Al", 10.47, -4.48, -1.5], ["Al", 10.41, -4.5, 1.5], ["Al", 10.42, -4.48, 4.48], ["Al", 10.43, -1.49, -4.46], ["Al", 10.44, -1.49, -1.5], ["Al", 10.41, -1.49, 1.51], ["Al", 13.4, -7.47, -7.46], ["Al", 10.4, 1.49, 1.51], ["Al", 13.41, -13.42, -1.49], ["Al", 13.41, -10.46, -4.47], ["Al", 13.4, -10.45, -1.5], ["Al", 13.41, -10.46, 1.5], ["Al", 13.4, -10.45, 4.48], ["Al", 13.43, -7.46, -4.47], ["Al", 13.41, -7.46, -1.5], ["Al", 13.42, -7.47, 1.49], ["Al", 13.39, -7.48, 4.47], ["Al", 13.4, -7.46, 7.45], ["Al", 13.41, -4.49, -7.45], ["Al", 13.38, -4.55, -4.53], ["Al", 13.35, -4.54, -1.43], ["Al", 13.42, -4.48, 1.48], ["Al", 13.39, -4.48, 4.46], ["Al", 16.39, -10.44, -4.48], ["Al", 13.36, -1.41, -4.52], ["Al", 13.34, -1.42, -1.42], ["Al", 13.41, -1.48, 1.5], ["Al", 13.33, -1.56, 4.4], ["Al", 13.41, 1.5, 1.52], ["Al", 16.31, -4.41, -7.51], ["Al", 16.37, -13.43, -1.5], ["Al", 16.39, -10.45, -1.49], ["Al", 16.36, -10.46, 1.5], ["Al", 1.49, -13.44, 1.5], ["Al", 16.36, -7.51, -4.41], ["Al", 16.41, -7.46, -1.51], ["Al", 1.47, -10.46, -1.49], ["Al", 1.5, -10.46, 1.48], ["Al", 1.49, -10.44, 4.46], ["Al", 16.4, -4.47, -4.47], ["Al", 16.45, -4.54, -1.45], ["Al", 1.46, -7.45, -1.51], ["Al", 1.49, -7.46, 1.49], ["Al", 4.38, -13.5, -7.55], ["Al", 16.41, -1.46, -4.52], ["Al", 1.54, -4.4, -4.4], ["Al", 1.46, -4.47, -1.47], ["Al", 1.55, -4.56, 1.47], ["Al", 1.48, -1.48, -1.47], ["Al", 4.53, -7.39, -10.48], ["Zn", 2.99, -8.96, -8.99], ["Zn", 5.99, -12.09, -5.94], ["Zn", 5.96, -11.94, 2.97], ["Zn", 5.93, -8.87, -5.93], ["Zn", 8.96, -5.95, -8.98], ["Zn", 14.88, -2.97, -2.95], ["Ru", 14.87, -2.95, 5.94], ["Ru", 17.87, -14.92, -2.98], ["Ru", 2.97, -14.93, -5.97], ["Ru", 2.97, -14.94, -2.97], ["Ru", 3.05, -11.96, -5.97], ["Ru", 2.95, -11.96, -2.96], ["Ru", 2.97, -11.94, -0.01], ["Ru", 3.04, -11.94, 2.98], ["Ru", 3.11, -8.95, -6.04], ["Ru", 2.99, -8.96, -2.96], ["Ru", 2.96, -8.94, -0.04], ["Ru", 2.97, -8.96, 2.96], ["Ru", 2.96, -6.0, -8.97], ["Ru", 2.91, -5.96, -5.95], ["Ru", 2.95, -5.94, -2.95], ["Ru", 3.01, -5.99, -0.01], ["Ru", 2.99, -5.99, 3.06], ["Ru", 2.96, -3.0, -5.98], ["Ru", 2.99, -2.96, -2.94], ["Ru", 2.94, -3.02, 0.03], ["Ru", 2.99, 0.02, -0.02], ["Ru", 5.93, -14.83, -5.98], ["Ru", 5.95, -14.94, -2.98], ["Ru", 5.96, -11.95, -3.07], ["Ru", 5.96, -11.94, 0.03], ["Ru", 5.86, -8.95, -8.84], ["Ru", 5.96, -8.94, -3.1], ["Ru", 5.96, -8.96, -0.03], ["Ru", 5.99, -9.06, 2.94], ["Ru", 5.97, -8.96, 5.96], ["Ru", 6.03, -5.96, -8.95], ["Ru", 5.97, -5.98, -5.93], ["Ru", 5.96, -5.94, -2.98], ["Ru", 5.96, -5.97, 0.0], ["Ru", 5.97, -5.98, 2.96], ["Ru", 5.94, -2.96, -5.94], ["Ru", 5.97, -2.9, -2.98], ["Ru", 5.95, -2.99, 0.01], ["Ru", 5.95, -2.9, 2.97], ["Ru", 5.96, 0.0, 0.01], ["Ru", 8.97, -15.04, -2.96], ["Ru", 8.84, -11.96, -5.98], ["Ru", 8.95, -11.97, -2.96], ["Ru", 8.94, -11.94, -0.02], ["Ru", 8.87, -11.94, 2.98], ["Ru", 8.83, -8.95, -5.96], ["Ru", 8.95, -8.94, -2.97], ["Ru", 8.96, -8.93, -0.04], ["Ru", 8.94, -8.95, 2.98], ["Ru", 8.98, -8.91, 5.96], ["Ru", 8.94, -5.96, -6.01], ["Ru", 8.97, -5.94, -2.96], ["Ru", 8.93, -5.97, -0.02], ["Ru", 8.92, -5.97, 2.98], ["Ru", 8.96, -3.0, -5.98], ["Ru", 8.96, -2.98, -2.98], ["Ru", 8.98, -3.02, -0.01], ["Ru", 8.92, -2.99, 2.99], ["Ru", 8.94, 0.0, -0.01], ["Ru", 11.92, -14.92, -2.99], ["Ru", 11.9, -11.94, -5.97], ["Ru", 11.91, -11.94, -2.99], ["Ru", 11.89, -11.92, -0.02], ["Ru", 11.91, -11.93, 2.98], ["Ru", 11.92, -8.98, -5.94], ["Ru", 11.92, -8.96, -3.0], ["Ru", 11.92, -8.96, 0.0], ["Ru", 11.91, -8.96, 2.98], ["Ru", 11.91, -8.96, 5.97], ["Ru", 11.84, -5.98, -8.95], ["Ru", 11.91, -6.0, -5.98], ["Ru", 11.94, -5.98, -2.99], ["Ru", 11.9, -6.0, 0.03], ["Ru", 11.92, -5.97, 2.97], ["Ru", 11.91, -5.97, 5.96], ["Ru", 11.95, -2.97, -5.94], ["Ru", 12.0, -2.98, -2.98], ["Ru", 11.92, -2.98, 0.01], ["Ru", 11.89, -3.01, 2.96], ["Ru", 11.89, 0.03, 0.03], ["Ru", 11.9, 0.0, 2.99], ["Ru", 14.87, -14.9, -3.0], ["Ru", 14.89, -11.93, -2.99], ["Ru", 14.89, -11.93, 0.0], ["Ru", 14.88, -12.0, 3.0], ["Ru", 14.89, -8.96, -5.96], ["Ru", 14.89, -8.97, -2.97], ["Ru", 14.89, -8.96, -0.01], ["Ru", 14.89, -8.96, 2.99], ["Ru", 14.89, -8.95, 5.96], ["Ru", 14.97, -5.98, -5.97], ["Ru", 14.93, -5.92, -2.98], ["Ru", 14.9, -5.98, -0.01], ["Ru", 14.89, -5.98, 2.99], ["Ru", 14.86, -6.0, 5.93], ["Ru", 14.89, -2.99, -5.91], ["Ru", 14.89, -2.98, -0.07], ["Ru", 14.89, -2.99, 2.98], ["Ru", 14.89, 0.02, 0.02], ["Ru", 14.89, 0.01, 3.07]]}, "run_times": ["relaxations with the learned potential PET-MAD, and not DFT, 4 runs (212 atoms): 13 to 30 s each on 4 vCPUs (AMD EPYC, Intel Xeon).", "PBEsol relaxation, in VASP, 4 runs (212 atoms): 563 to 1,661 s each on 32 vCPUs (AMD EPYC, Intel Xeon).", "r²SCAN single point with optical matrix elements, in VASP, 6 runs (212 atoms): 1,900 to 4,285 s each on 32 vCPUs (AMD EPYC).", "PBEsol single point with optical matrix elements, in VASP, 6 runs (212 atoms): 965 to 2,696 s each on 32 vCPUs (AMD EPYC, Intel Xeon).", "LDA single point with optical matrix elements, in VASP, 6 runs (212 atoms): 1,580 to 2,295 s each on 32 vCPUs (AMD EPYC, Intel Xeon)."]}